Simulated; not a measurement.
{"formula": "Ti2AlSn", "space_group": "I-4m2", "property": "Mössbauer parameters", "of": {"nucleus": "119Sn"}, "method": {"name": "r²SCAN", "program": "dft", "known_error": "In our tests its isomer shifts missed 27 measured ones by 0.12 mm/s on average, and its splittings were typically a quarter off, and too large for tin(II)."}, "notes": ["The parameters are for atoms at rest. Velocities are for the γ ray of 23.87 keV. The splitting has the sign of eQVzz, for the excited level's tabulated quadrupole moment Q of −132 mb (Stone, IAEA, INDC(NDS)-0833, 2021).", "The isomer shift is against CaSnO₃ or SnO₂, from the density at the nucleus by a straight line that is fitted to the measured shifts of 27 sites. How well it ranks similar crystals hasn't been tested.", "Spin–orbit coupling is left out, which can move the gradients at and beside Sn. In our tests it moved some heavy elements' by next to nothing, and Bi's in Bi₂Se₃ by over half."], "values": {"sites": {"Sn": {"isomer_shift_mm_per_s": 1.64, "quadrupole_splitting_mm_per_s": -1.26, "Vzz_1e21_V_per_m2": 15.2, "asymmetry": 0, "Vzz_axis": "along c"}}}, "structure": {"cell": {"a": 3.966, "c": 8.983}, "sites": [["Ti", "2a", 0, 0, 0], ["Ti", "2c", 0, 0.5, 0.25], ["Al", "2b", 0, 0, 0.5], ["Sn", "2d", 0, 0.5, 0.75]], "relaxed_in": "r²SCAN", "starting_structure": "a calculated one from the Alexandria database"}, "ground_state": {"method": "r²SCAN", "program": "dft", "energy_above_hull_meV_per_atom": 68, "magnetic_order": "none"}, "notes_on_the_results": {"notes": ["By Löwdin's projections, Sn's valence shell holds 1.30 s and 3.06 p electrons, of which the p orbital along the axis of Vzz holds 0.90 electrons, and the two across it 1.08 each on average. These counts move charge from anions to cations, so they compare only between sites with like neighbours, and to about 0.03 electron. In our tests an imbalance of under 0.2 electron followed the gradient poorly. In a few test crystals an s electron was worth about +3.6 mm/s of shift, and a p electron −0.4."]}, "run_times": {"this_property": ["r²SCAN single point with electric field gradients (4 atoms, 16,000 k-points): 19 s on 16 vCPUs (AMD EPYC).", "r²SCAN single point with electric field gradients (4 atoms, 5,400 k-points): 26 s on 4 vCPUs (AMD EPYC).", "r²SCAN single point (4 atoms, 3,200 k-points): 21 s on 4 vCPUs (AMD EPYC).", "Together these used 8.2 vCPU-minutes."]}}